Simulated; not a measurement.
{"formula": "SnSb2F8", "space_group": "C2/m", "property": "band gap under pressure", "method": {"name": "r²SCAN+rVV10, from cells of slightly less and more volume with the shape and atoms relaxed, at 0 K", "program": "dft", "known_error": "In our tests of r²SCAN on nine mostly stiff crystals without moments, the gap's dE/d ln V was on average 1.0 eV from the measured one and its dE/dP 7 meV per GPa, though a soft crystal's error per GPa can be many times that."}, "notes": ["Its molecules, chains or layers are only weakly bound to one another, so the modulus, and any slope per GPa, is rough.", "The slopes leave out spin–orbit coupling, which can change them.", "The remaining notes are on the crystal's structure and ground state.", "The gap of a halide in r²SCAN+rVV10 is typically 25 to 35% too narrow, by our tests."], "caution": "Some of these results are doubtful; see the notes after them.", "values": {"gap_slope_with_pressure_meV_per_GPa": -9.0, "gap_slope_with_log_volume_eV": 0.16, "least_direct_gap_slope_with_log_volume_eV": 0.16, "hydrostatic_bulk_modulus_GPa": 18.3}, "structure": {"cell": {"a": 10.718, "b": 7.467, "c": 4.637, "beta": 103.31}, "sites": [["Sn", "2a", 0, 0, 0], ["Sb", "4i", 0.3069, 0, 0.5377], ["F", "4i", 0.1239, 0, 0.657], ["F", "4i", 0.4077, 0, 0.222], ["F", "8j", 0.1968, 0.1746, 0.2509]], "relaxed_in": "r²SCAN+rVV10", "starting_structure": "a calculated one from the Alexandria database"}, "ground_state": {"method": "r²SCAN+rVV10", "program": "dft", "energy_above_hull_meV_per_atom": 120, "band_gap_eV": 3.52, "band_gap_with_spin_orbit_eV": 3.48, "magnetic_order": "none"}, "notes_on_the_results": {"notes": ["With 2% less and more volume (steps of 0.02 in ln V), and the shape and atoms relaxed, the pressure changes by +0.40 and −0.33 GPa, which is a bulk modulus of 18.3 GPa. Each 1% of volume changes a by 0.06%, b by 0.42% and c by 0.49%, and the angles too.", "The r²SCAN+rVV10 gap changes by −5 meV when squeezed and by +2 meV when stretched, so dE/d ln V is 0.16 eV and dE/dP is −9.0 meV per GPa. The two sides differ, so that slope is rough.", "The gap stays direct, so the least direct gap has nearly the same slope.", "A small strain leads to a lower energy, so the structure may be unstable, and these results are for it with its symmetry kept.", "A slope of under 1 eV in the volume is within the method's error, so even its sign is unsure."]}, "run_times": {"this_property": ["r²SCAN+rVV10 relaxation in a fixed cell, 7 runs (11 atoms, 200 k-points): from 7 s (1 step) to 21 s (6 steps) on 16 vCPUs (AMD EPYC), summing to 93 s.", "r²SCAN+rVV10 single point with band energies, 3 runs (11 atoms, 60 k-points): from 10 s (bands at 36 k-points) to 12 s (bands at 56 k-points) on 4 vCPUs (Intel Xeon), summing to 33 s.", "Together these used 27 vCPU-minutes."]}}